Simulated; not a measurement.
{"formula": "ErCu4Au", "space_group": "F-43m", "property": "surface energy and work function", "of": {"face": "(1 0 0)", "termination": "half a plane of Au, with 2 Cu at 0.88 Å beneath it as cut"}, "method": {"name": "r²SCAN on a slab", "program": "our DFT code", "known_error": "In our r²SCAN tests, work functions were 0.2 eV too low on average and up to 0.7 (37 faces of 16 crystals), and five elements' mean surface energies within 21% of measurement; compounds' are untested."}, "notes": ["The surface stress is rough: in our test on one face of a metal, it went from 0.8 to 1.9 N/m with the mesh and the thickness.", "The cut leaves half of one plane on each side, and a face that ends in a whole plane can have very different values.", "The cut breaks 24.3 Cu–Au (2.91 Å), 16.2 Cu–Cu (2.50 Å), 16.2 Er–Cu (2.91 Å) and 8.1 Er–Au (3.04 Å) bonds per nm², for the two new faces together.", "The slab is bare and stoichiometric. A learned potential (PET-OMat) chose its cut and starting positions, from which r²SCAN relaxed it. A reconstruction may have been missed, and no other thickness was tried.", "The values leave out spin–orbit coupling.", "The remaining notes are on the crystal's structure and ground state.", "Er is calculated as trivalent, with its 4f electrons held in the core, so their moment and levels are left out. Its PAW file is pslibrary's, regenerated with an added f projector that was set by agreement with VASP.", "The ground state's values with spin–orbit coupling are our DFT code's without it, plus the changes that VASP finds in r²SCAN, since our DFT code can't add it with our PAW files that hold 4f electrons in the core."], "values": {"surface_energy_J_per_m2": 1.59, "work_function_eV": 4.48, "tensile_surface_stress_averaged_over_directions_N_per_m": 0.8, "outer_atoms_move_out_from_slab_middle_A": {"Au": -0.34}}, "structure": {"cell": {"a": 7.022}, "sites": [["Er", "4a", 0, 0, 0], ["Cu", "16e", 0.6243, 0.6243, 0.6243], ["Au", "4c", 0.25, 0.25, 0.25]], "relaxed_in": "r²SCAN", "starting_structure": "a calculated one from the Materials Project", "slab": {"atoms": 48, "thickness_A": 14.0, "surface_cell": {"a": 7.02, "b": 7.02, "gamma": 90.0}}}, "ground_state": {"method": "r²SCAN", "program": "our DFT code", "energy_above_hull_meV_per_atom": 0, "magnetic_order_without_4f_moments": "none"}, "notes_on_the_results": {"notes": ["Another cut of this face gives 1.68 J/m², as the mean of its two sides.", "Another cut of this face gives 1.62 J/m², as the mean of its two sides."]}, "run_times": {"this_property": ["The learned potential PET-OMat, first guess at the structure, which DFT may not use (6 atoms): 10 s on 4 vCPUs (AMD EPYC).", "The learned potential PET-OMat, screening and relaxations of candidate slabs, 3 runs (at most 112 atoms): from 54 s (1 face) to 2.7 min (7 faces) on 16 vCPUs (AMD EPYC), summing to 4.6 min.", "Our DFT code, r²SCAN relaxation in a fixed cell, 7 runs (cell with vacuum): from 25 s (24 atoms, 64 k-points, 4 steps) to 1.7 min (48 atoms, 32 k-points, 4 steps) on 16 vCPUs (AMD EPYC), summing to 7.0 min.", "Our DFT code, r²SCAN single point, 9 runs: from 25 s (24 atoms, 121 k-points, cell with vacuum) to 1.7 min (30 atoms, 88 k-points, cell with vacuum) on 16 vCPUs, summing to 9.3 min.", "Our DFT code, r²SCAN single point, 3 runs (6 atoms): from 89 s (1,936 k-points) to 5.0 min (2,376 k-points) on 4 vCPUs (AMD EPYC), summing to 9.1 min.", "Together these used 6.2 vCPU-hours.", "These runs were for 7 cuts of its faces together."]}}